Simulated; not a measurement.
{"formula": "C18H11BF2N2O2", "space_group": "P2_1", "property": "refractive index and optical absorption", "method": {"name": "r²SCAN+rVV10 by independent particles, moved to HSE06's gap, without excitons, local fields, phonons or spin–orbit coupling", "program": "dft", "known_error": "In our tests on three crystals of molecules or rare-gas atoms the refractive index was 6 to 9% too high, partly because their relaxed cells are denser than the measured ones."}, "notes": ["Local fields, which are strong in a molecule or a molecular ion, would lower the index most along its bonds, and can halve the birefringence, though they hardly changed a carbonate's.", "The onsets rest on HSE06's gap, which is too narrow in such crystals, and leave out excitons, which lower a real edge and so take back much of that error, or reverse it. In our two tests, that gap lay 0.3 and 0.4 eV above the measured edge of absorption.", "Coordinates of k are in the reciprocal axes of the conventional cell."], "caution": "The crystal's structure or ground state is in some doubt; see the notes after the results.", "values": {"refractive_index_at_long_wavelengths": 2.03, "electronic_permittivity": 4.11, "refractive_index_at_589_nm": 2.47, "refractive_index_at_589_nm_by_polarisation": {"at 24° from a": 1.62, "along b": 2.78, "at 28° from c": 2.81}, "birefringence_at_long_wavelengths": 0.668, "birefringence_at_589_nm": 1.19, "abbe_number": null, "onset_of_direct_absorption_at_1_per_μm_eV": 2.37, "onset_above_band_gap_eV": 0.03, "onset_of_direct_absorption_at_10_per_μm_eV": 2.45, "direct_absorption_at_589_nm_per_μm": 0, "efficiency_of_an_ideal_solar_cell_0.5_μm_thick_by_direct_absorption_percent": 13.7}, "structure": {"cell": {"a": 7.337, "b": 9.749, "c": 9.728, "beta": 94.12}, "sites": [["C", "2a", 0.0148, 0, 0.3982], ["C", "2a", 0.0458, 0.223, 0.3504], ["C", "2a", 0.0849, 0.6645, 0.7448], ["C", "2a", 0.1095, 0.1193, 0.4396], ["C", "2a", 0.1138, 0.9939, 0.8529], ["C", "2a", 0.1612, 0.8641, 0.9025], ["C", "2a", 0.1631, 0.0869, 0.9596], ["C", "2a", 0.1709, 0.7232, 0.8641], ["C", "2a", 0.2416, 0.0138, 0.0717], ["C", "2a", 0.2685, 0.6553, 0.9748], ["C", "2a", 0.2925, 0.5186, 0.0064], ["C", "2a", 0.3281, 0.7565, 0.0865], ["C", "2a", 0.3378, 0.5865, 0.2508], ["C", "2a", 0.3536, 0.4861, 0.1477], ["C", "2a", 0.38, 0.5541, 0.3884], ["C", "2a", 0.4162, 0.3553, 0.1863], ["C", "2a", 0.4477, 0.4244, 0.4236], ["C", "2a", 0.4671, 0.3252, 0.3225], ["H", "2a", 0.0232, 0.8979, 0.4409], ["H", "2a", 0.0546, 0.0198, 0.7516], ["H", "2a", 0.0938, 0.3274, 0.3479], ["H", "2a", 0.1446, 0.1965, 0.9558], ["H", "2a", 0.2121, 0.1281, 0.5243], ["H", "2a", 0.2953, 0.0475, 0.172], ["H", "2a", 0.3612, 0.6314, 0.4661], ["H", "2a", 0.4232, 0.2774, 0.1075], ["H", "2a", 0.4766, 0.7715, 0.0984], ["H", "2a", 0.4839, 0.4014, 0.531], ["H", "2a", 0.4827, 0.7236, 0.6507], ["B", "2a", 0.2546, 0.4301, 0.7695], ["O", "2a", 0.2569, 0.4158, 0.9223], ["O", "2a", 0.2733, 0.715, 0.2185], ["N", "2a", 0.1016, 0.5266, 0.712], ["N", "2a", 0.2389, 0.8795, 0.0363], ["F", "2a", 0.2286, 0.3007, 0.7152], ["F", "2a", 0.4232, 0.485, 0.7383]], "relaxed_in": "r²SCAN+rVV10", "starting_structure": "a measured one from the Crystallography Open Database"}, "ground_state": {"method": "r²SCAN+rVV10", "program": "dft", "energy_above_hull_meV_per_atom": 261, "magnetic_order": "none"}, "notes_on_the_results": {"notes": ["Every transition is moved up by 0.51 eV, which makes the least direct gap 2.37 eV, as in HSE06. The band gap in HSE06 is 2.34 eV, and without phonons nothing is absorbed between the two.", "The transition across r²SCAN+rVV10's least direct gap, at a point near k = (0.02, 0, −0.11), is weak: its Kane energy 2|p|²/m is 0.48 eV, as a mean over polarisations. The first transition at that point whose mean Kane energy is 1 eV or more lies 0.29 eV higher. But absorption is strong just above that gap, so the transition across the least direct gap doesn't describe the edge.", "Some polarisation reaches 1 per μm at 2.37 eV, and at 2.54 eV all of them do, a spread of 0.18 eV. The first polarisation lies along b and the last at 42° from a, 90° apart.", "Up to 9 eV, the mean ε₂, smoothed by 0.1 eV, has 7 peaks, of which the lowest in energy and the most prominent are 12 at 2.7 eV, 1.6 at 3.2 eV, 2.2 at 4.2 eV and 3.0 at 6.6 eV.", "The mean index rises by 1.3212 from 656 to 486 nm, for an Abbe number of 1.1, which doesn't count, since the crystal absorbs at or near those wavelengths.", "Sunlight (AM1.5G) offers 8.3 mA/cm² above the band gap of 2.34 eV, of which a film 500 nm thick on a mirror, with no reflection at its front, absorbs 7.3. With only the radiative loss of a perfect absorber with that gap, a film's efficiency would be 13.7%.", "The remaining notes are on the crystal's structure and ground state.", "In our tests on crystals of molecules, so narrow a gap in r²SCAN+rVV10 was typically 25 to 40% narrower than HSE06's, which may itself be too narrow."]}, "run_times": {"this_property": ["HSE06 single point with band energies (72 atoms, 16 k-points, bands at 6 k-points): 74 s on 32 vCPUs (Intel Xeon).", "r²SCAN+rVV10 single point with independent-particle optics (72 atoms, 24 k-points, 12-point k-mesh for the optics, 292 bands, k·p interpolation between the k-points): 80 s on 16 vCPUs (Intel Xeon).", "r²SCAN+rVV10 single point with independent-particle optics (72 atoms, 24 k-points, 1 k-point for the optics, 93 empty bands): 66 s on 16 vCPUs (Intel Xeon).", "Together these used 78 vCPU-minutes."]}}